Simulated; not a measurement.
{"formula": "LaPuO2Br2", "space_group": "P4mm", "property": "effective masses", "method": {"name": "r²SCAN+rVV10 without spin–orbit coupling or phonons, as the bare bands' conductivity masses, averaged over each edge's carriers at 300 K", "program": "The DFT code and BoltzTraP2 26.3.1"}, "notes": ["A carrier's mass is the harmonic mean over directions.", "The distance to the next band is the least at one k-point, among the states within 0.1 eV of the edge.", "The masses are averaged over magnetic domains.", "A density-of-states mass is that of one band with both spins which would hold as many carriers.", "The moments are held in their order, which a real crystal may have lost at 300 K. Another order, even of nearly the same energy, can halve or double a heavy mass.", "Values are capped at 50 mₑ. A heavier mass is only rough, and the interpolation's noise can make it far too light.", "The calculated cell is nearly 4 copies of a smaller one. That folds the bands, so the next band can be the same one, brought from another wavevector.", "In reality an actinide's 5f bands are much changed by spin–orbit coupling and by correlation, which are left out, so the figures for any edge that is made of them are only a rough guide.", "The remaining notes are on the crystal's structure and ground state.", "A partly filled 5f shell has several states in r²SCAN, and a calculation can end in one that is up to 0.1 eV per atom above the lowest, with another gap and another ranking of the magnetic orders.", "r²SCAN puts the filled 5f levels of plutonium too high and the empty ones too low, so the real gap may be much wider than r²SCAN's, as it was by 1.5 to 2 eV in our tests of three dioxides.", "r²SCAN+rVV10 can choose the wrong magnetic order, or give one to a crystal that really has none."], "caution": "Some of these results are doubtful; see the notes after them.", "structure": {"cell": {"a": 4.077, "c": 7.465}, "sites": [["La", "1a", 0, 0, 0], ["Pu", "1b", 0.5, 0.5, 0.3215], ["O", "2c", 0.5, 0, 0.1653], ["Br", "1a", 0, 0, 0.5208], ["Br", "1b", 0.5, 0.5, 0.7992]], "relaxed_in": "r²SCAN+rVV10", "starting_structure": "a calculated one from the Open Quantum Materials Database"}, "values": {"electron_mass_mₑ": 5.5, "electron_masses_by_direction_mₑ": {"in the ab plane": 3.8, "along c": "over 50"}, "electron_density_of_states_mass_mₑ": 3.0, "effective_density_of_conduction_states_at_300_K_per_cm3": 1.3e+20, "distance_to_the_next_conduction_band_of_its_spin_eV": 0.1, "distance_to_the_conduction_bottom_of_the_other_spin_eV": 1.15, "hole_mass_mₑ": 19, "hole_masses_by_direction_mₑ": {"in the ab plane": "over 50", "along c": 7.6}, "hole_density_of_states_mass_mₑ": 8.7, "effective_density_of_valence_states_at_300_K_per_cm3": 6.5e+20, "distance_to_the_next_valence_band_of_its_spin_eV": 0.0, "distance_to_the_valence_top_of_the_other_spin_eV": 2.76}, "ground_state": {"method": "r²SCAN+rVV10", "program": "dft", "energy_above_hull_meV_per_atom": 4, "magnetic_order": "ferromagnetic", "kind_of_order_is_decided_in_this_method": false}, "notes_on_the_results": {"notes": ["Electrons: 3.77 mₑ in the ab plane and 92 along c, with a harmonic mean of 5.54. Their density-of-states mass, that of one band with both spins which would hold as many carriers as all their valleys do, is 3.02 mₑ. At the edge's own wavevector, the next band of its spin lies 0.16 eV higher. Among the states within 0.1 eV of the edge, that vertical distance falls to about 0.10 eV. The other spin's edge lies about 1.15 eV higher.", "Holes: 82 mₑ in the ab plane and 7.64 along c, with a harmonic mean of 19.3. Their density-of-states mass, that of one band with both spins which would hold as many carriers as all their valleys do, is 8.75 mₑ. At the edge's own wavevector, the next band of its spin lies 0.08 eV lower. Among the states within 0.1 eV of the edge, that vertical distance falls to zero. The other spin's edge lies about 2.76 eV lower.", "The gap of these bands, 0.24 eV, is well under HSE06's, 2.65, so their edges may be other states than the real ones, or have other shapes.", "The remaining notes are on the crystal's structure and ground state.", "The crystal's strongest bonds, judged by their lengths, formed layers before its relaxation, and now form a three-dimensional network.", "The ground state's moments on plutonium are the spins alone, without the orbital moments that spin–orbit coupling brings. The real moments on plutonium, and their order, may be quite different, or they may vanish.", "The magnetic order is undecided, since an order that lay near or below parallel spins in rougher runs has no final run on this structure.", "A distortion to a lower symmetry shifts atoms by up to 0.02 Å, which is averaged out in the structure that is given."], "on_the_method": {"known_error": "We have no test on magnets or on bands as narrow as its electrons' and holes', whose masses depend strongly on the functional, and whose real carriers often hop as small polarons."}}, "run_times": {"this_property": ["r²SCAN+rVV10 single point with band energies, 4 runs (24 atoms, 80 k-points, spin-polarised): from 2.4 min (bands at 32 k-points) to 13 min (bands at 320 k-points) on 16 vCPUs, summing to 33 min.", "BoltzTraP2, band interpolation and Boltzmann transport (24 atoms, 13 bands, 150 irreducible k-points): 4 s on 4 vCPUs (AMD EPYC).", "Together these used 8.8 vCPU-hours."]}}